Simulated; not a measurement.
{"formula": "IrNb3(PO4)6", "space_group": "R3", "property": "Pockels effect", "method": {"name": "r²SCAN perturbation theory for χ⁽²⁾, the Raman tensors, the Born charges and the vibrations at Γ, in a clamped cell at 0 K and at low optical frequency", "program": "The DFT code, with our own scripts for combining those by Veithen, Gonze and Ghosez's formula", "known_error": "In our tests on three crystals whose gaps in r²SCAN are under 1.5 eV, CdSe's r was 0.9 times the measured one, GaAs's 1.4 times, and CuCl's had the wrong sign."}, "notes": ["r is in Voigt's notation, with x along a and z along c. Symmetry gives the entries that aren't listed, and all change sign in the inverted crystal.", "Each largest value is over all polarisations of the light and directions of the field. The field's sense, which isn't given, is the one that makes r positive, and its parts' signs follow that.", "A field E changes the refractive index n by −n³rE/2.", "The values leave out spin–orbit coupling.", "The remaining notes are on the crystal's structure and ground state.", "In our tests on compounds of Rh, Ir, Pd, Pt or Au with oxygen or a halogen, the gap in r²SCAN was typically 30 to 50% narrower than HSE06's, which may itself be too wide.", "With spin–orbit coupling a gap in r²SCAN is usually too narrow, so it needn't be nearer the real one than the gap without."], "structure": {"cell": {"a": 8.592, "c": 22.291}, "sites": [["Ir", "3a", 0, 0, 0.002], ["Nb", "3a", 0, 0, 0.2171], ["Nb", "3a", 0, 0, 0.4991], ["Nb", "3a", 0, 0, 0.7138], ["P", "9b", 0.0053, 0.2808, 0.105], ["P", "9b", 0.0067, 0.7179, 0.6079], ["O", "9b", 0.0067, 0.8188, 0.5508], ["O", "9b", 0.0041, 0.8153, 0.2664], ["O", "9b", 0.0565, 0.2152, 0.7605], ["O", "9b", 0.0719, 0.2209, 0.0525], ["O", "9b", 0.1471, 0.4786, 0.1167], ["O", "9b", 0.1587, 0.4743, 0.8297], ["O", "9b", 0.1764, 0.7146, 0.3278], ["O", "9b", 0.188, 0.7354, 0.614]], "relaxed_in": "r²SCAN", "starting_structure": "a guess, made by putting other elements into another crystal's structure, and relaxing or resizing it with learned potentials"}, "values": {"largest_r_pm_per_V": 10.4, "largest_n3r_pm_per_V": 76.3, "largest_n3r_over_the_permittivity_along_the_field_pm_per_V": 6.98, "of_the_largest_r": {"light_polarised": "along c", "field": "along c", "electrons_part_pm_per_V": 6.65, "ions_part_pm_per_V": 3.75, "clamped_permittivity_along_the_field": 10.9, "vibrations_that_give_most": [{"frequency_cm-1": 360, "part_pm_per_V": 1.66, "kinetic_energy": "72% on O and 18% on Nb"}, {"frequency_cm-1": 367, "part_pm_per_V": -1.46, "kinetic_energy": "86% on O and 12% on P"}, {"frequency_cm-1": 305, "part_pm_per_V": 1.16, "kinetic_energy": "75% on O, 11% on P and 11% on Nb"}]}, "r_pm_per_V": {"r33": 10.4, "r22": -5.71, "r51": -4.38, "r13": -3.57, "r11": 0.78, "r41": 0.64}, "electrons_parts_pm_per_V": {"r33": 6.65, "r22": -4.85, "r51": -3.9, "r13": -3.77, "r11": 0.59, "r41": 0.0}, "ions_parts_pm_per_V": {"r33": 3.75, "r22": -0.87, "r51": -0.49, "r13": 0.2, "r11": 0.18, "r41": 0.64}, "refractive_indices_for_light_polarised": {"across c": 1.976, "along c": 1.943}}, "ground_state": {"method": "r²SCAN", "program": "dft", "energy_above_hull_meV_per_atom": 0, "magnetic_order": "none"}, "notes_on_the_results": {"notes": ["The electrons' response keeps r²SCAN's own gap, which is about 1.3 eV on its k-mesh, though a mesh can miss the band edges. The cell is clamped, as above its acoustic resonances, so the part that a piezoelectric strain adds is left out.", "The product n³r is largest for about the same light and field as r.", "The ratio of n³r to the clamped permittivity along the field is largest for about the same light and field as r."]}, "run_times": {"this_property": ["r²SCAN DFPT Raman tensors and χ⁽²⁾ with their ground state (34 atoms, 3×3×3 k-mesh, further k-points of its own for the field's response): 4.7 min on 16 vCPUs (AMD EPYC).", "r²SCAN DFPT Γ-point phonons, permittivity and Born charges with their ground state (34 atoms, 4×4×4 k-mesh, further k-points of its own for the field's response): 2.9 min on 16 vCPUs (AMD EPYC).", "Together these used 2.0 vCPU-hours."]}}